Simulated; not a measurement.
{"formula": "BaTiO3", "space_group": "P6_3/mmc", "property": "refractive index and optical absorption", "method": {"name": "r²SCAN by independent particles, moved to HSE06's gap, without excitons, local fields, phonons or spin–orbit coupling", "program": "dft", "known_error": "In our tests on 54 crystals with direct gaps over 1.2 eV, it missed the refractive index measured below the gap by 3% on average, while Abbe numbers were about a quarter too high, and absorption near the edge was often only half the measured."}, "notes": ["The onsets share the error of HSE06's gap. In our tests on 25 oxides of early transition metals to which it gave 2 to 4 eV, HSE06 missed the measured gap, mostly an edge of absorption, by 0.4 eV on average, and was usually too wide.", "The remaining notes are on the crystal's structure and ground state.", "A crystal with this formula and space group has been made, but this one began from another, predicted structure, and needn't have the same arrangement of atoms.", "The crystal lies 33 meV per atom above another structure of this formula, a measured one (COD 9016624) in space group R3m.", "The gap in r²SCAN is typically 20 to 30% too narrow, by our tests."], "values": {"refractive_index_at_long_wavelengths": 2.18, "electronic_permittivity": 4.74, "refractive_index_at_589_nm": 2.25, "refractive_index_at_589_nm_by_polarisation": {"across c": 2.22, "along c": 2.31}, "birefringence_at_long_wavelengths": 0.075, "birefringence_at_589_nm": 0.086, "abbe_number": 21, "onset_of_direct_absorption_at_1_per_μm_eV": 3.73, "onset_above_band_gap_eV": 0.41, "onset_of_direct_absorption_at_10_per_μm_eV": 4.26, "direct_absorption_at_589_nm_per_μm": 0, "efficiency_of_an_ideal_solar_cell_0.5_μm_thick_by_direct_absorption_percent": 0.6}, "measured": ["Measured on BaTiO3 (P4mm): electronic permittivity 5.76 (square of refractive index).", "Measured on BaTiO3 (tetragonal perovskite, P4mm): electronic permittivity 5.3 (single crystal, ellipsometry).", "Measured on BaTiO3 (P4mm): refractive index 2.39 (single crystal, wavelength not explicitly stated).", "Measured on BaTiO3 (P4mm): refractive index 2.49 (at 514 nm, in the basal plane).", "Measured on BaTiO3 (phase not stated): refractive index 2.4 (single crystal, at 550 nm, along c, tetragonal 4mm).", "Measured on BaTiO3 (P4mm): refractive index 2.4 (average index).", "Measured on BaTiO3 (P4mm): refractive index 2.4 (single crystal, at 633 nm, in the basal plane).", "Measured on BaTiO3 (P4mm): refractive index 2.4 (at 500 nm, along c).", "Measured on BaTiO3 (perovskite): refractive index 2.4 (single crystal, n0).", "Measured on BaTiO3 (P4mm): refractive index 2.37 (at 546 nm, along c).", "Measured on BaTiO3 (P4mm): size of the birefringence 0.064 (single crystal, at 600 nm).", "Measured on BaTiO3 (phase not stated): size of the birefringence 0.061 (single crystal, at 546 nm, melt-grown, ferroelectric phase).", "Measured on BaTiO3 (tetragonal, P4mm): size of the birefringence 0.055 (single crystal, at 589 nm, 298 K, optically negative, nc < na)."], "structure": {"cell": {"a": 5.757, "c": 9.467}, "sites": [["Ba", "2a", 0, 0, 0], ["Ba", "2c", "1/3", "2/3", 0.25], ["Ti", "4f", "1/3", "2/3", 0.6113], ["O", "6g", 0.5, 0, 0], ["O", "6h", 0.8149, 0.6298, 0.25]], "relaxed_in": "r²SCAN", "starting_structure": "a calculated one from the Alexandria database"}, "ground_state": {"method": "r²SCAN", "program": "dft", "energy_above_hull_meV_per_atom": 33, "magnetic_order": "none"}, "notes_on_the_results": {"notes": ["Every transition is moved up by 1.07 eV, which makes the least direct gap 3.32 eV, as in HSE06. That is also its band gap.", "The transition across r²SCAN's least direct gap, at Γ, is weak: its Kane energy 2|p|²/m is 0.06 eV, as a mean over polarisations (0.08 across c and 0.00 along c). That is summed over the 3 transitions within about 0.03 eV of the lowest. The first transition at that point whose mean Kane energy is 1 eV or more lies 0.94 eV higher.", "Direct absorption that is under 1 per μm, but can still matter in a thick piece, begins at the least direct gap of 3.32 eV.", "Some polarisation reaches 1 per μm at 3.68 eV, and at 3.94 eV all of them do, a spread of 0.26 eV. By axis, it is first reached at 3.94 eV across c and 3.68 eV along c.", "Up to 10 eV, the mean ε₂, smoothed by 0.1 eV, has peaks of 4.3 at 4.9 eV, 4.9 at 5.9 eV and 5.6 at 7.2 eV."]}, "run_times": {"this_property": ["HSE06 single point with band energies (20 atoms, 48 k-points, bands at 4 k-points): 23 s on 16 vCPUs (AMD EPYC).", "r²SCAN single point with independent-particle optics (20 atoms, 75 k-points, 179 bands, k·p interpolation between the k-points): 75 s on 4 vCPUs (AMD EPYC).", "r²SCAN single point with independent-particle optics (20 atoms, 75 k-points, 1 k-point for the optics, 69 empty bands): 16 s on 4 vCPUs (AMD EPYC).", "Together these used 12 vCPU-minutes."]}}